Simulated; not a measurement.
{"formula": "CuGa3As2Se2", "space_group": "P-4m2", "property": "point defect", "of": {"defect": "As on Se's site"}, "method": {"name": "HSE06 supercell at one k-point, with the atoms held where r²SCAN left them after a search in PBEsol, and corrected for its size", "program": "VASP 6.6.1, with our DFT code for the band gap and the permittivities, our DFT code for the step to the valence-band top, and pydefect 0.10.1 for the correction", "known_error": "This sort of defect wasn't checked systematically, but donors' levels deeper than 0.1 eV were 0.3 eV from measured ones on average, and anion vacancies' 0.5 eV. Any check of this hybrid's levels against measurement, here or in the notes, used r²SCAN's step from the supercell's highest filled level to the valence-band top. None was repeated with the hybrid's own step, which is used here. That step is calculated in our DFT code, and is taken to be the same in VASP."}, "notes": ["Only the nearest neighbours are listed, so longer bonds may be left out.", "The remaining notes are on the crystal's structure and ground state.", "r²SCAN puts Cu's and Ag's filled d levels too high, so such a compound's gap is typically 0.6 to 1.1 eV too narrow, and can close."], "caution": "Some of these results are doubtful; see the notes after them.", "structure": {"cell": {"a": 3.976, "c": 11.282}, "sites": [["Cu", "1a", 0, 0, 0], ["Ga", "1d", 0, 0, 0.5], ["Ga", "2f", 0.5, 0.5, 0.2484], ["As", "2g", 0, 0.5, 0.3737], ["Se", "2g", 0, 0.5, 0.8801]], "relaxed_in": "r²SCAN", "starting_structure": "a calculated one, made by putting other elements into a structure from the Materials Project or the Crystallography Open Database and relaxing it with the learned potential PET-OMat"}, "values": {"host_band_gap_eV": 0.97, "stable_charges": [0, -1], "transition_levels": [{"charges": "0/-1", "above_valence_band_eV": null, "below_conduction_band_eV": null}]}, "ground_state": {"method": "r²SCAN", "program": "our DFT code", "energy_above_hull_meV_per_atom": 9, "magnetic_order": "none"}, "notes_on_the_results": {"notes": ["Charges from +1 to −1 were calculated, in a supercell of 64 atoms whose images lie 11.2 Å apart. There, at one mean-value k-point, away from Γ, VASP relaxed six defect structures with PBEsol, and then, with r²SCAN, the best at each charge that the defect held. A relaxation stops, often at its first step in the second functional, once it is predicted to gain under 4 meV more in the first or 8 meV in the second, and that gain is counted. One that runs out of steps may have up to 50 meV left. The size correction (after Kumagai and Oba) uses a static permittivity of 11.5 to 12.3 by axis, from our DFT code's perturbation theory with r²SCAN. That functional gives this crystal a direct gap of only 0.30 eV, so the permittivity is a rough one, from a coarse k-mesh that avoids the points of high symmetry.", "VASP then ran HSE06 on two of the defect's structures and on the perfect cell, with the atoms held. Those are the states that were stable in r²SCAN or might become so, and the hybrid hasn't tested any other charge. The valence-band top is the perfect cell's highest level, moved by HSE06's own step from its k-point to the true top, and the gap of 1.0 eV is HSE06's by our DFT code. The step from the perfect cell's highest filled level to the valence-band top is 0.17 eV, by two HSE06 runs in our DFT code on r²SCAN's structures: the perfect supercell at its one k-point, and the crystal's own cell on a k-mesh. Having only one k-point shifts that level, usually downwards through the exact exchange, and counting the step from it cancels that error.", "A carrier is widely spread in the hybrid. In so small a cell its exchange with itself and the size correction then make its level too deep, so that isn't settled. In our tests such acceptors came out 0.15 to 0.35 eV deeper than measured.", "As the Fermi level rises through the gap, the defect's charge goes from 0 to −1. (0/−1) isn't settled, and came out 0.56 eV above the valence-band top and 0.42 eV below the conduction-band bottom. No positive state was found to be stable in the gap.", "Counting from the valence-band top, the study from r²SCAN's energies, in the same gap, has (0/−1) not settled.", "At a charge of −1, it has 2 Cu at 2.33 Å and 2 Ga at 2.40 Å, where Se had 2 Cu at 2.40 Å and 2 Ga at 2.46 Å. At a charge of 0, with one unpaired electron and 57% of the atoms' spin on one As and two Cu, it has 2 Cu at 2.36 Å and 2 Ga at 2.42 Å, where Se had 2 Cu at 2.40 Å and 2 Ga at 2.46 Å.", "At a charge of 0 a carrier has a wide orbital, which in so small a cell gains up to 0.09 eV too much by exchange with itself, so it may be bound that much less."]}, "run_times": {"this_property": ["Our DFT code, r²SCAN single point (8 atoms, 50 k-points): 9 s on 4 vCPUs (AMD EPYC).", "Our DFT code, HSE06 single point with band energies, 2 runs (8 atoms, 147 k-points): 71 s (bands at 2 k-points) and 2.4 min (bands at 5 k-points) on 16 vCPUs (AMD EPYC).", "Our DFT code, HSE06 single point (8 atoms, 147 k-points): 47 s on 16 vCPUs (AMD EPYC).", "Our DFT code, r²SCAN single point with band energies (8 atoms, 150 k-points, bands at 4 k-points): 14 s on 4 vCPUs (AMD EPYC).", "Our DFT code, r²SCAN DFPT permittivity and Born charges with their ground state (8 atoms, 50 k-points): 4.5 min on 4 vCPUs (AMD EPYC).", "Our DFT code, r²SCAN DFPT Γ-point phonons with their ground state (8 atoms, 50 k-points): 24 min on 4 vCPUs (AMD EPYC).", "pydefect, finite-size charge corrections, 10 runs: 2 to 3 s each on 4 vCPUs, summing to 23 s.", "Our DFT code, HSE06 single point of the perfect supercell for the step to the valence-band top (64 atoms, 1 k-point): 59 s on 16 vCPUs (Intel Xeon).", "Our DFT code, HSE06 single point with band edges for the step to the valence-band top (8 atoms, 147 k-points): 34 s on 16 vCPUs (Intel Xeon).", "Its runs, timed or not, include those on the perfect crystal, and the semilocal search for the defect's structures."]}}